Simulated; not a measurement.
{"material": "VPd₃ on CdS(10-10)", "family": "metallic compounds on III–V and II–VI semiconductors", "design": {"semiconductor": "CdS", "face": "(10-10)", "contact": "VPd3"}, "name": "VPd₃ on CdS(10-10)", "semiconductor": "CdS", "semiconductor_face": "(10-10)", "contact": "VPd3", "contact_structure": "relaxed from COD 2311010", "contact_space_group": "I4/mmm", "spin": "none, so any magnetic order is left out", "terminating_element": null, "segregated_element": null, "method": "Periodic cells of alternating semiconductor and contact, each with two interfaces and its own orientation of the contact, which takes the strain. The learned potential PET-MAD chose each cell's endings and arrangement. Our DFT code then relaxed all but the semiconductor's middle in r²SCAN (PAW, 480 eV). A barrier joins r²SCAN's Fermi level to the bulk's HSE06 band edges through the electrostatic potential in that middle, with spin–orbit coupling in the valence edge. It and the interface energy are means of the cell's two interfaces. The interface energy is against the bulk semiconductor and the strained contact, whose strain energy is the learned potential's, at the chemical potentials given, which are in the middle of any range that is left free, and against the pure element for any added atoms. That with no reservoir has each cell at the potentials that favour it least, of those that the two crystals allow. A relaxation has settled once its forces are under 0.12 eV/Å and the next step promises under 0.03 eV, or once they are under 0.35 eV/Å and two steps have gained under 0.03 eV.", "check_against_measurements": {"summary": "This method failed its comparison with measurements on such contacts. Against 47 published barriers of cleanly laid contacts on III–V crystals, nearly all pure metals and two on an antimony-covered face, it was 0.30 eV off (root mean square), and 0.19 eV too low on average. The difference between two contacts on one crystal was 0.22 eV off, which is worse than the 0.17 eV of predicting none, though the difference between two semiconductors under one metal did beat that. These compounds, the ordered alloys and interface energies are unchecked. So these values are this method's, and aren't known to be a real contact's.", "properties": {}}, "notes": ["every interface is clean and at 0 K; the search lets the outer 3 to 4 Å of each crystal mix, which for a reactive metal can take up most or all of the contact, as that may be only 11 Å thick", "the search is short and can miss the lowest arrangement, and the barriers have no image lowering or band bending", "the k-mesh is shifted to leave out the zone's centre, so states at a band's very edge aren't sampled; a negative barrier means that the Fermi level lies in the band, and its size is rough", "VASP supplied the band edges' small steps from the k-mesh to the true extrema, and the spin–orbit shift", "the comparison with measurements above has no II–VI crystal; in a separate one, electron barriers on ZnS, ZnTe and CdTe were nearly 0.4 eV too low"], "caution": "Some of these results are doubtful; see the notes after them.", "electron_barrier_eV": 0.24, "hole_barrier_eV": 1.92, "hse06_band_gap_eV": 2.16, "interface_energy_J_per_m2": 0.81, "interface_energy_with_no_reservoir_J_per_m2": 0.91, "values_are": "means over the cells", "cells_without_a_result": 0, "barrier_standard_error_eV": 0.1, "barrier_standard_error_is": "from the 0.14 eV by which such a contact's cells usually scatter", "chemical_potentials_against_the_elements_eV": {"Cd": -0.81, "S": -0.81, "V": -0.49, "Pd": -0.16}, "cells": [{"contact_face": "(101)", "contact_strains_percent": [0.9, -3.5], "area_angstrom2": 113.1, "formula": "Cd63Pd91S63V28", "electron_barrier_eV": 0.16, "hole_barrier_eV": 2.01, "interface_energy_J_per_m2": 0.77, "k_mesh": [4, 2, 1], "largest_force_eV_per_angstrom": 0.103, "relaxation_settled": true, "thickest_mixed_layer_angstrom": 0.0, "contact_atoms": 119, "contact_atoms_over_3.6_angstrom_from_the_semiconductors": 70, "structure_from_the_learned_potential": {"lattice_angstrom": [[-8.341, 0.0, 0.0], [-4.17, -13.555, 0.0], [5.037, 4.948, 42.456]], "species": ["Pd", "Pd", "Pd", "Pd", "Pd", "Pd", "Pd", "V", "V", "V", "V", "V", "V", "V", "Pd", "Pd", "Pd", "Pd", "Pd", "Pd", "Pd", "Pd", "Pd", "Pd", "Pd", "Pd", "Pd", "Pd", "S", "S", "S", "Cd", "Cd", "Cd", "Cd", "Cd", "Cd", "S", "S", "Cd", "S", "Cd", "S", "S", "S", "Cd", "S", "S", "Cd", "Cd", "Cd", "S", "Cd", "Cd", "S", "Cd", "Cd", "S", "S", "Cd", "S", "Cd", "S", "Cd", "S", "Cd", "S", "Cd", "S", "Cd", "S", "Cd", "S", "Cd", "S", "Cd", "S", "Cd", "S", "Cd", "S", "Cd", "S", "Cd", "S", "Cd", "S", "Cd", "S", "Cd", "S", "Cd", "S", "Cd", "S", "Cd", "S", "Cd", "S", "Cd", "S", "Cd", "S", "Cd", "S", "Cd", "S", "Cd", "S", "Cd", "S", "Cd", "S", "Cd", "S", "Cd", "S", "Cd", "S", "Cd", "S", "Cd", "S", "S", "S", "Cd", "Cd", "Cd", "Cd", "S", "S", "Cd", "Cd", "Cd", "S", "S", "S", "S", "Cd", "Cd", "Cd", "S", "S", "S", "Cd", "S", "Cd", "Cd", "Cd", "Cd", "S", "S", "S", "S", "Pd", "Pd", "Pd", "Pd", "Pd", "Pd", "Pd", "Pd", "Pd", "Pd", "Pd", "Pd", "Pd", "Pd", "V", "V", "V", "V", "V", "V", "V", "Pd", "Pd", "Pd", "Pd", "Pd", "Pd", "Pd", "Pd", "Pd", "Pd", "Pd", "Pd", "Pd", "Pd", "Pd", "Pd", "Pd", "Pd", "Pd", "Pd", "Pd", "V", "V", "V", "V", "V", "V", "V", "Pd", "Pd", "Pd", "Pd", "Pd", "Pd", "Pd", "Pd", "Pd", "Pd", "Pd", "Pd", "Pd", "Pd", "Pd", "Pd", "Pd", "Pd", "Pd", "Pd", "Pd", "V", "V", "V", "V", "V", "V", "V", "Pd", "Pd", "Pd", "Pd", "Pd", "Pd", "Pd", "Pd", "Pd", "Pd", "Pd", "Pd", "Pd", "Pd"], "cartesian_positions_angstrom": [[-3.537, -0.45, -16.847], [-7.727, -10.119, -16.84], [-3.556, -4.356, -16.828], [-11.887, -12.108, -16.832], [-7.723, -2.376, -16.825], [-7.7, -6.284, -16.822], [-3.552, -8.185, -16.782], [-5.174, -10.174, -16.116], [-5.187, -2.42, -16.098], [-9.343, -4.292, -16.066], [-9.348, -8.258, -16.028], [-1.032, -0.503, -16.031], [-9.357, -12.017, -15.997], [-5.156, -6.229, -15.934], [-6.847, -11.948, -15.164], [-6.751, -0.464, -15.157], [-2.586, -6.162, -15.131], [-6.751, -8.316, -15.139], [-2.766, -2.516, -15.118], [-6.867, -4.24, -15.117], [-11.116, -10.212, -15.075], [-4.256, -0.365, -14.187], [-4.363, -12.233, -14.133], [-8.392, -6.324, -14.124], [-8.579, -2.312, -14.112], [-8.576, -10.139, -14.019], [-4.229, -8.063, -13.999], [-4.361, -4.449, -13.931], [-10.096, -8.163, -13.92], [-1.867, -0.452, -13.896], [-6.005, -6.267, -13.81], [-5.984, -2.311, -13.273], [-5.905, -10.17, -13.223], [-1.727, -4.393, -13.143], [-10.205, -12.126, -13.131], [-4.211, -13.571, -11.65], [-4.226, -6.723, -11.514], [-8.216, -9.577, -11.498], [-8.329, -2.652, -11.498], [-8.31, -7.014, -11.466], [-4.165, -2.88, -11.448], [-4.075, -0.246, -11.426], [-4.23, -9.341, -11.37], [-2.073, -5.985, -10.358], [-10.417, -12.797, -10.336], [-10.394, -10.198, -10.284], [-6.233, -12.834, -10.253], [-6.308, -6.069, -10.2], [-6.303, -3.552, -10.133], [-2.013, -3.419, -10.065], [-6.244, -10.272, -10.012], [-10.417, -9.359, -7.888], [-2.098, -6.798, -7.888], [-10.426, -13.572, -7.851], [-6.272, -2.574, -7.82], [-6.242, -13.562, -7.806], [-6.26, -6.83, -7.775], [-2.09, -2.569, -7.748], [-6.257, -9.379, -7.698], [-4.113, -10.18, -6.589], [-4.145, -12.735, -6.641], [-8.393, -10.193, -6.581], [-8.352, -12.748, -6.648], [-8.326, -3.427, -6.574], [-8.37, -5.975, -6.648], [-4.207, -3.417, -6.585], [-4.158, -5.968, -6.647], [-8.341, -6.774, -4.214], [-8.341, -9.329, -4.214], [-4.17, -6.774, -4.214], [-4.17, -9.329, -4.214], [-8.341, -13.552, -4.214], [-4.17, -2.551, -4.214], [-4.17, -13.552, -4.214], [-8.341, -2.551, -4.214], [-10.426, -10.163, -3.01], [-10.426, -12.718, -3.01], [-6.256, -10.163, -3.01], [-6.256, -12.718, -3.01], [-6.256, -3.386, -3.01], [-6.256, -5.94, -3.01], [-2.085, -3.386, -3.01], [-2.085, -5.94, -3.01], [-6.256, -6.774, -0.602], [-6.256, -9.329, -0.602], [-2.085, -6.774, -0.602], [-10.426, -9.329, -0.602], [-6.256, -13.552, -0.602], [-2.085, -2.551, -0.602], [-10.426, -13.552, -0.602], [-6.256, -2.551, -0.602], [-8.341, -10.163, 0.602], [-8.341, -12.718, 0.602], [-4.17, -10.163, 0.602], [-4.17, -12.718, 0.602], [-4.17, -3.386, 0.602], [-4.17, -5.94, 0.602], [-8.341, -3.386, 0.602], [-8.341, -5.94, 0.602], [-4.17, -6.774, 3.01], [-4.17, -9.329, 3.01], [-8.341, -6.774, 3.01], [-8.341, -9.329, 3.01], [-4.17, -13.552, 3.01], [-8.341, -2.551, 3.01], [-8.341, -13.552, 3.01], [-4.17, -2.551, 3.01], [-6.256, -10.163, 4.214], [-6.256, -12.718, 4.214], [-10.426, -10.163, 4.214], [-10.426, -12.718, 4.214], [-2.085, -3.386, 4.214], [-2.085, -5.94, 4.214], [-6.256, -3.386, 4.214], [-6.256, -5.94, 4.214], [-2.106, -6.798, 6.587], [-10.4, -9.349, 6.632], [-6.21, -6.808, 6.583], [-6.27, -9.359, 6.642], [-10.382, -13.572, 6.591], [-6.235, -2.573, 6.642], [-6.326, -13.553, 6.602], [-2.123, -2.556, 6.626], [-8.326, -5.917, 7.715], [-4.178, -12.746, 7.713], [-4.159, -10.196, 7.768], [-8.342, -10.212, 7.853], [-8.36, -3.357, 7.779], [-4.165, -3.408, 7.862], [-4.161, -5.969, 7.85], [-8.363, -12.764, 7.923], [-8.366, -6.77, 10.025], [-0.051, -0.057, 10.044], [-4.167, -6.885, 10.203], [-4.132, -9.406, 10.194], [-8.402, -2.604, 10.22], [-8.351, -9.314, 10.274], [-4.205, -2.642, 10.313], [-4.34, -0.091, 10.339], [-6.237, -10.225, 11.315], [-6.37, -3.508, 11.386], [-6.291, -12.796, 11.383], [-2.055, -5.962, 11.447], [-10.606, -12.772, 11.5], [-10.431, -10.208, 11.5], [-6.286, -6.17, 11.514], [-2.107, -3.3, 11.616], [-8.749, -7.171, 13.218], [-4.505, -5.164, 13.249], [-4.557, -12.972, 13.276], [-4.508, -9.069, 13.806], [-8.61, -3.197, 13.865], [-4.568, -1.392, 13.881], [-8.716, -10.901, 13.882], [-2.094, -1.534, 13.975], [-1.921, -5.023, 14.009], [-10.204, -12.964, 14.036], [-6.236, -10.846, 14.041], [-6.107, -7.222, 14.032], [-10.45, -9.163, 14.07], [-6.235, -3.181, 14.115], [-3.549, -7.039, 15.115], [-7.642, -12.956, 15.128], [-7.749, -5.283, 15.134], [-3.703, -11.13, 15.144], [-7.885, -1.204, 15.159], [-7.919, -8.955, 15.159], [-3.735, -3.354, 15.2], [-5.299, -9.017, 15.949], [-1.134, -3.305, 15.993], [-9.473, -11.074, 16.018], [-5.287, -1.255, 16.027], [-5.304, -5.24, 16.109], [-9.468, -7.09, 16.118], [-5.293, -12.934, 16.172], [-6.937, -10.961, 16.823], [-11.112, -9.09, 16.82], [-2.756, -1.359, 16.836], [-11.084, -12.941, 16.84], [-6.937, -3.238, 16.837], [-6.927, -7.148, 16.842], [-2.757, -5.185, 16.85], [-4.431, -11.007, 17.749], [-8.574, -12.936, 17.718], [-8.595, -1.317, 17.76], [-4.435, -3.256, 17.78], [-8.585, -5.186, 17.735], [-4.414, -7.145, 17.722], [-8.611, -9.066, 17.761], [-10.263, -11.011, 18.648], [-6.096, -12.937, 18.648], [-6.088, -1.31, 18.653], [-1.912, -3.261, 18.644], [-6.082, -5.204, 18.629], [-10.259, -7.127, 18.636], [-6.087, -9.066, 18.639], [-7.744, -10.986, 19.503], [-11.91, -12.936, 19.487], [-3.572, -1.338, 19.505], [-7.739, -3.251, 19.512], [-3.57, -5.182, 19.495], [-7.739, -7.146, 19.489], [-3.571, -9.077, 19.509], [-9.416, -9.068, 20.362], [-5.237, -11.004, 20.362], [-9.4, -12.939, 20.352], [-1.068, -1.321, 20.363], [-5.245, -3.259, 20.369], [-9.404, -5.197, 20.353], [-5.231, -7.132, 20.348], [-11.062, -11.008, 21.245], [-6.893, -12.938, 21.25], [-6.892, -1.316, 21.244], [-2.72, -3.262, 21.229], [-6.891, -5.198, 21.232], [-2.725, -7.124, 21.246], [-6.892, -9.066, 21.227], [-8.55, -11.004, 22.12], [-4.38, -12.943, 22.122], [-4.374, -1.321, 22.115], [-8.545, -3.259, 22.115], [-4.385, -5.194, 22.126], [-8.546, -7.13, 22.108], [-4.376, -9.065, 22.116], [-6.044, -10.997, 22.977], [-10.215, -12.958, 22.968], [-1.869, -1.329, 22.959], [-6.042, -3.244, 22.983], [-1.873, -5.188, 22.974], [-6.044, -7.14, 22.951], [-10.214, -9.06, 22.948], [-7.698, -9.07, 23.82], [-3.53, -11.014, 23.841], [-7.705, -12.939, 23.853], [-7.692, -1.323, 23.838], [-3.515, -3.26, 23.816], [-7.693, -5.194, 23.836], [-3.548, -7.118, 23.858], [-9.368, -11.004, 24.736], [-5.197, -12.946, 24.735], [-5.175, -1.335, 24.724], [-1.007, -3.252, 24.719], [-5.207, -5.176, 24.758], [-9.361, -7.124, 24.704], [-5.182, -9.075, 24.71]]}, "structure_relaxed_in_r2scan": {"lattice_angstrom": [[-8.341, 0.0, 0.0], [-4.17, -13.555, 0.0], [5.045, 4.948, 42.49]], "species": ["Pd", "Pd", "Pd", "Pd", "Pd", "Pd", "Pd", "V", "V", "V", "V", "V", "V", "V", "Pd", "Pd", "Pd", "Pd", "Pd", "Pd", "Pd", "Pd", "Pd", "Pd", "Pd", "Pd", "Pd", "Pd", "S", "S", "S", "Cd", "Cd", "Cd", "Cd", "Cd", "Cd", "S", "S", "Cd", "S", "Cd", "S", "S", "S", "Cd", "S", "S", "Cd", "Cd", "Cd", "S", "Cd", "Cd", "S", "Cd", "Cd", "S", "S", "Cd", "S", "Cd", "S", "Cd", "S", "Cd", "S", "Cd", "S", "Cd", "S", "Cd", "S", "Cd", "S", "Cd", "S", "Cd", "S", "Cd", "S", "Cd", "S", "Cd", "S", "Cd", "S", "Cd", "S", "Cd", "S", "Cd", "S", "Cd", "S", "Cd", "S", "Cd", "S", "Cd", "S", "Cd", "S", "Cd", "S", "Cd", "S", "Cd", "S", "Cd", "S", "Cd", "S", "Cd", "S", "Cd", "S", "Cd", "S", "Cd", "S", "Cd", "S", "S", "S", "Cd", "Cd", "Cd", "Cd", "S", "S", "Cd", "Cd", "Cd", "S", "S", "S", "S", "Cd", "Cd", "Cd", "S", "S", "S", "Cd", "S", "Cd", "Cd", "Cd", "Cd", "S", "S", "S", "S", "Pd", "Pd", "Pd", "Pd", "Pd", "Pd", "Pd", "Pd", "Pd", "Pd", "Pd", "Pd", "Pd", "Pd", "V", "V", "V", "V", "V", "V", "V", "Pd", "Pd", "Pd", "Pd", "Pd", "Pd", "Pd", "Pd", "Pd", "Pd", "Pd", "Pd", "Pd", "Pd", "Pd", "Pd", "Pd", "Pd", "Pd", "Pd", "Pd", "V", "V", "V", "V", "V", "V", "V", "Pd", "Pd", "Pd", "Pd", "Pd", "Pd", "Pd", "Pd", "Pd", "Pd", "Pd", "Pd", "Pd", "Pd", "Pd", "Pd", "Pd", "Pd", "Pd", "Pd", "Pd", "V", "V", "V", "V", "V", "V", "V", "Pd", "Pd", "Pd", "Pd", "Pd", "Pd", "Pd", "Pd", "Pd", "Pd", "Pd", "Pd", "Pd", "Pd"], "cartesian_positions_angstrom": [[-3.552, -0.446, -16.869], [-7.714, -10.123, -16.875], [-3.549, -4.36, -16.84], [-11.889, -12.111, -16.838], [-7.72, -2.379, -16.848], [-7.708, -6.294, -16.847], [-3.563, -8.18, -16.809], [-5.169, -10.178, -16.172], [-5.179, -2.424, -16.141], [-9.333, -4.287, -16.111], [-9.332, -8.265, -16.052], [-1.012, -0.501, -16.05], [-9.338, -12.014, -16.013], [-5.16, -6.224, -15.979], [-6.804, -11.959, -15.2], [-6.707, -0.467, -15.202], [-2.543, -6.187, -15.174], [-6.716, -8.304, -15.176], [-2.752, -2.498, -15.132], [-6.878, -4.258, -15.107], [-11.147, -10.208, -15.051], [-4.234, -0.337, -14.203], [-4.363, -12.3, -14.124], [-8.387, -6.37, -14.158], [-8.545, -2.252, -14.141], [-8.554, -10.166, -14.103], [-4.228, -7.984, -14.018], [-4.339, -4.492, -13.971], [-10.105, -8.211, -13.932], [-1.875, -0.474, -13.916], [-5.987, -6.266, -13.843], [-5.909, -2.328, -13.339], [-5.83, -10.152, -13.292], [-1.666, -4.373, -13.234], [-10.201, -12.133, -13.189], [-4.205, -13.558, -11.624], [-4.21, -6.697, -11.516], [-8.24, -9.536, -11.47], [-8.36, -2.625, -11.452], [-8.33, -6.981, -11.482], [-4.219, -2.816, -11.358], [-4.098, -0.184, -11.464], [-4.274, -9.307, -11.312], [-2.074, -5.985, -10.294], [-10.432, -12.776, -10.274], [-10.421, -10.184, -10.324], [-6.247, -12.809, -10.232], [-6.314, -6.042, -10.197], [-6.348, -3.514, -10.12], [-2.047, -3.413, -10.102], [-6.287, -10.243, -10.019], [-10.427, -9.363, -7.873], [-2.104, -6.812, -7.872], [-10.437, -13.57, -7.851], [-6.285, -2.567, -7.771], [-6.249, -13.57, -7.82], [-6.264, -6.824, -7.801], [-2.1, -2.569, -7.741], [-6.268, -9.363, -7.673], [-4.124, -10.186, -6.61], [-4.164, -12.735, -6.619], [-8.4, -10.201, -6.602], [-8.354, -12.75, -6.627], [-8.348, -3.434, -6.591], [-8.369, -5.976, -6.627], [-4.205, -3.422, -6.605], [-4.17, -5.968, -6.626], [-8.341, -6.774, -4.214], [-8.341, -9.329, -4.214], [-4.17, -6.774, -4.214], [-4.17, -9.329, -4.214], [-8.341, -13.552, -4.214], [-4.17, -2.551, -4.214], [-4.17, -13.552, -4.214], [-8.341, -2.551, -4.214], [-10.426, -10.163, -3.01], [-10.426, -12.718, -3.01], [-6.256, -10.163, -3.01], [-6.256, -12.718, -3.01], [-6.256, -3.386, -3.01], [-6.256, -5.94, -3.01], [-2.085, -3.386, -3.01], [-2.085, -5.94, -3.01], [-6.256, -6.774, -0.602], [-6.256, -9.329, -0.602], [-2.085, -6.774, -0.602], [-10.426, -9.329, -0.602], [-6.256, -13.552, -0.602], [-2.085, -2.551, -0.602], [-10.426, -13.552, -0.602], [-6.256, -2.551, -0.602], [-8.341, -10.163, 0.602], [-8.341, -12.718, 0.602], [-4.17, -10.163, 0.602], [-4.17, -12.718, 0.602], [-4.17, -3.386, 0.602], [-4.17, -5.94, 0.602], [-8.341, -3.386, 0.602], [-8.341, -5.94, 0.602], [-4.17, -6.774, 3.01], [-4.17, -9.329, 3.01], [-8.341, -6.774, 3.01], [-8.341, -9.329, 3.01], [-4.17, -13.552, 3.01], [-8.341, -2.551, 3.01], [-8.341, -13.552, 3.01], [-4.17, -2.551, 3.01], [-6.256, -10.163, 4.214], [-6.256, -12.718, 4.214], [-10.426, -10.163, 4.214], [-10.426, -12.718, 4.214], [-2.085, -3.386, 4.214], [-2.085, -5.94, 4.214], [-6.256, -3.386, 4.214], [-6.256, -5.94, 4.214], [-2.089, -6.805, 6.603], [-10.397, -9.349, 6.617], [-6.202, -6.812, 6.603], [-6.262, -9.359, 6.626], [-10.366, -13.584, 6.603], [-6.235, -2.578, 6.626], [-6.318, -13.56, 6.624], [-2.109, -2.558, 6.614], [-8.313, -5.923, 7.695], [-4.16, -12.738, 7.668], [-4.152, -10.2, 7.786], [-8.337, -10.225, 7.852], [-8.353, -3.37, 7.801], [-4.158, -3.409, 7.867], [-4.145, -5.965, 7.822], [-8.356, -12.77, 7.91], [-8.313, -6.77, 10.041], [0.022, -0.061, 10.021], [-4.118, -6.868, 10.21], [-4.133, -9.397, 10.184], [-8.402, -2.611, 10.217], [-8.353, -9.327, 10.24], [-4.208, -2.627, 10.279], [-4.303, -0.071, 10.387], [-6.248, -10.209, 11.342], [-6.354, -3.485, 11.423], [-6.218, -12.771, 11.247], [-2.003, -5.965, 11.39], [-10.587, -12.784, 11.483], [-10.426, -10.235, 11.48], [-6.238, -6.144, 11.444], [-2.13, -3.317, 11.626], [-8.828, -7.155, 13.286], [-4.565, -5.17, 13.324], [-4.704, -12.964, 13.34], [-4.506, -9.052, 13.816], [-8.597, -3.225, 13.878], [-4.533, -1.377, 13.87], [-8.701, -10.916, 13.854], [-2.075, -1.62, 13.991], [-1.942, -4.961, 14.012], [-10.227, -12.956, 14.108], [-6.243, -10.748, 14.069], [-6.121, -7.265, 14.068], [-10.458, -9.228, 14.067], [-6.234, -3.15, 14.153], [-3.518, -7.061, 15.085], [-7.598, -12.956, 15.081], [-7.748, -5.272, 15.106], [-3.748, -11.127, 15.154], [-7.921, -1.21, 15.167], [-7.977, -8.966, 15.179], [-3.77, -3.33, 15.218], [-5.286, -9.011, 15.977], [-1.129, -3.289, 16.014], [-9.476, -11.065, 16.02], [-5.294, -1.25, 16.032], [-5.316, -5.241, 16.14], [-9.474, -7.073, 16.166], [-5.295, -12.936, 16.223], [-6.924, -10.951, 16.831], [-11.089, -9.1, 16.821], [-2.744, -1.36, 16.845], [-11.091, -12.94, 16.854], [-6.921, -3.228, 16.848], [-6.924, -7.156, 16.83], [-2.755, -5.176, 16.838], [-4.426, -11.002, 17.771], [-8.56, -12.929, 17.691], [-8.593, -1.314, 17.79], [-4.433, -3.256, 17.802], [-8.572, -5.186, 17.727], [-4.4, -7.147, 17.708], [-8.606, -9.062, 17.79], [-10.25, -11.014, 18.648], [-6.094, -12.932, 18.665], [-6.073, -1.3, 18.65], [-1.903, -3.265, 18.643], [-6.074, -5.209, 18.632], [-10.254, -7.119, 18.646], [-6.076, -9.057, 18.639], [-7.74, -10.982, 19.517], [-11.906, -12.938, 19.5], [-3.572, -1.339, 19.509], [-7.733, -3.244, 19.529], [-3.567, -5.179, 19.513], [-7.735, -7.145, 19.499], [-3.563, -9.079, 19.523], [-9.415, -9.067, 20.38], [-5.231, -11.001, 20.372], [-9.384, -12.934, 20.343], [-1.068, -1.321, 20.381], [-5.243, -3.259, 20.383], [-9.394, -5.195, 20.349], [-5.22, -7.13, 20.35], [-11.056, -11.016, 21.25], [-6.886, -12.933, 21.264], [-6.882, -1.307, 21.245], [-2.719, -3.271, 21.234], [-6.885, -5.202, 21.232], [-2.716, -7.118, 21.261], [-6.885, -9.065, 21.233], [-8.543, -11.003, 22.125], [-4.374, -12.942, 22.135], [-4.364, -1.32, 22.115], [-8.532, -3.256, 22.105], [-4.385, -5.195, 22.145], [-8.535, -7.132, 22.111], [-4.364, -9.064, 22.114], [-6.033, -10.999, 22.987], [-10.201, -12.95, 22.983], [-1.859, -1.332, 22.971], [-6.031, -3.241, 23.001], [-1.859, -5.185, 22.984], [-6.032, -7.14, 22.96], [-10.209, -9.057, 22.964], [-7.692, -9.073, 23.832], [-3.528, -11.019, 23.85], [-7.695, -12.939, 23.86], [-7.682, -1.316, 23.844], [-3.513, -3.265, 23.828], [-7.681, -5.198, 23.835], [-3.542, -7.113, 23.87], [-9.363, -11.006, 24.741], [-5.194, -12.955, 24.757], [-5.166, -1.336, 24.715], [-0.996, -3.253, 24.7], [-5.208, -5.179, 24.792], [-9.348, -7.127, 24.698], [-5.177, -9.073, 24.699]]}}, {"contact_face": "(103)", "contact_strains_percent": [5.9, 0.1], "area_angstrom2": 113.1, "formula": "Cd60Pd74S60V21", "electron_barrier_eV": 0.32, "hole_barrier_eV": 1.84, "interface_energy_J_per_m2": 0.85, "rough_electron_barriers_at_the_semiconductors_upper_and_lower_faces_from_the_field_in_its_middle_eV": [0.18, 0.47], "k_mesh": [4, 2, 1], "largest_force_eV_per_angstrom": 0.044, "relaxation_settled": true, "thickest_mixed_layer_angstrom": 0.4, "contact_atoms": 95, "contact_atoms_over_3.6_angstrom_from_the_semiconductors": 54, "structure_from_the_learned_potential": {"lattice_angstrom": [[4.17, 6.778, 0.0], [-12.511, 6.778, 0.0], [4.308, -2.642, 38.972]], "species": ["Pd", "Pd", "Pd", "Pd", "Pd", "Pd", "Pd", "Pd", "Pd", "Pd", "Pd", "Pd", "V", "V", "V", "V", "Pd", "Pd", "Pd", "Pd", "Pd", "Pd", "Pd", "Pd", "Pd", "Pd", "Pd", "Pd", "S", "Pd", "S", "S", "Cd", "Cd", "S", "Cd", "Cd", "Cd", "Cd", "S", "S", "Cd", "Cd", "S", "S", "S", "S", "S", "Cd", "Cd", "Cd", "Cd", "S", "Cd", "Cd", "Cd", "S", "S", "S", "S", "Cd", "Cd", "S", "Cd", "S", "Cd", "S", "Cd", "S", "Cd", "S", "Cd", "S", "Cd", "S", "Cd", "S", "Cd", "S", "Cd", "S", "Cd", "S", "Cd", "S", "Cd", "S", "Cd", "S", "Cd", "S", "Cd", "S", "Cd", "S", "Cd", "S", "Cd", "S", "Cd", "S", "Cd", "S", "Cd", "S", "Cd", "S", "Cd", "S", "Cd", "S", "Cd", "S", "Cd", "S", "Cd", "S", "Cd", "S", "Cd", "S", "Cd", "S", "Cd", "S", "S", "Cd", "S", "S", "Cd", "Cd", "Cd", "S", "Cd", "Cd", "S", "S", "Cd", "S", "S", "Cd", "S", "S", "Cd", "S", "Cd", "V", "S", "Cd", "Pd", "Cd", "Pd", "Pd", "Pd", "Pd", "Pd", "Pd", "Pd", "Pd", "Pd", "Pd", "Pd", "Pd", "V", "V", "V", "V", "Pd", "Pd", "Pd", "Pd", "Pd", "Pd", "Pd", "Pd", "Pd", "Pd", "Pd", "Pd", "V", "V", "V", "V", "Pd", "Pd", "Pd", "Pd", "Pd", "Pd", "Pd", "Pd", "Pd", "Pd", "Pd", "Pd", "V", "V", "V", "V", "Pd", "Pd", "Pd", "Pd", "Pd", "Pd", "Pd", "Pd", "Pd", "Pd", "Pd", "Pd", "V", "V", "V", "V"], "cartesian_positions_angstrom": [[-8.665, 4.856, -17.788], [-6.609, 8.248, -17.811], [-1.384, 3.186, -17.774], [0.758, 6.545, -17.625], [-9.353, 12.015, -17.318], [-6.192, 3.547, -17.268], [0.985, 1.823, -17.277], [-4.144, 7.094, -17.148], [-7.076, 10.698, -16.855], [-9.143, 7.328, -16.809], [-1.713, 5.733, -16.653], [-3.822, 2.25, -16.65], [-4.363, 9.537, -16.295], [0.668, 4.246, -16.268], [-6.861, 6.139, -16.231], [-1.412, 1.059, -16.206], [-4.276, 4.797, -15.835], [-9.561, 9.782, -15.761], [-11.678, 6.359, -15.71], [-2.174, 8.277, -15.573], [-5.176, 11.604, -15.083], [-6.383, 8.708, -15.097], [-1.775, 3.496, -15.035], [2.421, 5.537, -14.806], [-6.738, 4.082, -14.723], [0.554, 2.116, -14.663], [0.129, 7.045, -14.417], [-4.275, 7.074, -14.313], [-2.065, 6.089, -14.304], [-8.674, 7.39, -14.095], [-1.891, 1.205, -13.992], [-6.529, 6.456, -13.999], [-7.744, 10.834, -13.985], [-4.423, 2.902, -13.81], [-10.882, 7.095, -13.55], [0.378, 4.427, -13.39], [-4.483, 9.566, -13.257], [-4.198, 6.692, -11.591], [-0.014, 6.95, -11.577], [-4.214, 4.093, -11.552], [-8.327, 11.0, -11.496], [-8.429, 6.75, -11.45], [-12.385, 6.78, -11.342], [-4.233, 10.971, -11.217], [-0.004, 4.4, -10.987], [-2.142, 7.586, -10.337], [2.124, 7.606, -10.315], [-6.27, 7.551, -10.307], [-2.173, 3.361, -10.219], [-2.074, 10.134, -10.18], [-10.346, 10.178, -10.156], [-6.365, 10.102, -10.126], [-10.372, 7.653, -10.068], [-2.089, 6.759, -7.894], [2.082, 6.807, -7.87], [-6.236, 6.766, -7.868], [-6.244, 4.206, -7.804], [-2.122, 4.205, -7.816], [-6.274, 10.975, -7.759], [2.12, 4.254, -7.765], [-10.437, 6.75, -7.702], [-4.176, 3.361, -6.593], [-0.019, 7.583, -6.654], [-0.004, 3.424, -6.632], [-0.031, 0.861, -6.61], [-4.16, 10.144, -6.608], [-4.158, 7.59, -6.648], [-8.351, 10.128, -6.577], [-8.302, 7.582, -6.617], [0.0, 6.781, -4.214], [0.0, 4.226, -4.214], [0.0, 0.003, -4.214], [-8.341, 11.004, -4.214], [-4.17, 6.781, -4.214], [-4.17, 4.226, -4.214], [-8.341, 6.781, -4.214], [-4.17, 11.004, -4.214], [-2.085, 3.392, -3.01], [2.085, 7.615, -3.01], [2.085, 3.392, -3.01], [-10.426, 7.615, -3.01], [-6.256, 3.392, -3.01], [-2.085, 7.615, -3.01], [-6.256, 10.169, -3.01], [-6.256, 7.615, -3.01], [2.085, 6.781, -0.602], [2.085, 4.226, -0.602], [-10.426, 6.781, -0.602], [-6.256, 11.004, -0.602], [-2.085, 6.781, -0.602], [-2.085, 4.226, -0.602], [-6.256, 6.781, -0.602], [-6.256, 4.226, -0.602], [0.0, 3.392, 0.602], [0.0, 0.837, 0.602], [-8.341, 10.169, 0.602], [-8.341, 7.615, 0.602], [-4.17, 3.392, 0.602], [0.0, 7.615, 0.602], [-4.17, 10.169, 0.602], [-4.17, 7.615, 0.602], [0.0, 0.003, 3.01], [-8.341, 11.004, 3.01], [-8.341, 6.781, 3.01], [-4.17, 11.004, 3.01], [0.0, 6.781, 3.01], [0.0, 4.226, 3.01], [-4.17, 6.781, 3.01], [-4.17, 4.226, 3.01], [2.085, 3.392, 4.214], [-10.426, 7.615, 4.214], [-6.256, 10.169, 4.214], [-6.256, 7.615, 4.214], [-2.085, 3.392, 4.214], [2.085, 7.615, 4.214], [-6.256, 3.392, 4.214], [-2.085, 7.615, 4.214], [-10.423, 6.819, 6.609], [-6.249, 11.044, 6.614], [-6.108, 6.719, 6.552], [-6.253, 4.192, 6.62], [2.093, 6.78, 6.61], [2.034, 4.222, 6.656], [-2.16, 6.682, 6.566], [-2.108, 4.141, 6.694], [-8.226, 7.791, 7.458], [-4.194, 10.066, 7.693], [-0.08, 7.605, 7.69], [0.009, 0.746, 7.883], [0.009, 3.308, 7.913], [-8.353, 10.323, 7.838], [-4.21, 3.378, 7.918], [-4.146, 7.542, 8.014], [-7.956, 6.814, 9.686], [-0.227, 6.639, 9.95], [-4.184, 11.179, 9.999], [-0.01, 4.142, 10.347], [0.055, 0.167, 10.401], [-4.655, 4.148, 10.319], [-8.256, 11.002, 10.367], [-4.3, 6.671, 10.408], [-10.066, 8.173, 10.586], [1.892, 7.766, 10.981], [-2.418, 3.776, 11.404], [-6.442, 7.844, 11.584], [-5.94, 11.976, 11.628], [-8.354, 9.031, 11.761], [-1.705, 7.55, 11.889], [1.693, 5.468, 12.201], [-0.177, 2.358, 12.251], [-3.251, 10.724, 12.276], [-4.964, 2.935, 12.632], [-10.443, 7.633, 12.874], [-3.21, 6.032, 12.871], [-8.297, 11.299, 12.885], [-7.903, 6.674, 13.219], [-6.031, 9.832, 13.331], [-2.759, 1.525, 13.311], [-0.808, 4.861, 13.386], [1.767, 3.428, 13.942], [3.787, 6.946, 13.962], [-3.527, 8.552, 13.972], [-5.57, 5.26, 13.936], [-0.979, 7.339, 14.163], [-8.427, 9.003, 14.315], [-3.217, 3.881, 14.448], [-6.345, 12.346, 14.52], [-3.978, 11.102, 14.88], [1.249, 5.969, 14.922], [-5.988, 7.681, 15.019], [-0.768, 2.625, 15.002], [-1.485, 9.758, 15.282], [-10.922, 8.045, 15.461], [-8.854, 11.505, 15.458], [-3.648, 6.364, 15.468], [-8.512, 6.803, 15.926], [0.902, 8.462, 15.94], [-6.447, 10.169, 16.02], [-1.23, 5.104, 16.003], [-6.114, 5.476, 16.44], [1.161, 3.791, 16.496], [-4.032, 8.87, 16.448], [3.286, 7.191, 16.476], [-3.738, 4.141, 16.976], [-8.973, 9.26, 17.041], [-1.64, 7.584, 16.914], [-6.855, 12.629, 17.063], [-1.336, 2.904, 17.57], [-6.599, 7.958, 17.568], [0.75, 6.266, 17.528], [-4.428, 11.365, 17.489], [-2.047, 10.053, 17.977], [-11.43, 8.36, 18.102], [-4.147, 6.652, 18.073], [-9.364, 11.749, 18.095], [-9.014, 7.049, 18.559], [-1.722, 5.357, 18.552], [-6.994, 10.418, 18.62], [0.334, 8.738, 18.557], [-6.643, 5.714, 19.074], [0.664, 4.053, 19.14], [-4.556, 9.132, 19.033], [2.741, 7.446, 19.072], [-4.224, 4.408, 19.595], [-9.445, 9.571, 19.704], [-2.124, 7.834, 19.554], [-7.419, 12.895, 19.701], [-5.007, 11.619, 20.104], [-1.78, 3.153, 20.202], [-7.067, 8.22, 20.177], [0.248, 6.558, 20.14], [0.579, 1.816, 20.673], [-4.669, 6.902, 20.654], [2.662, 5.241, 20.725], [-2.582, 10.274, 20.622]]}, "structure_relaxed_in_r2scan": {"lattice_angstrom": [[4.17, 6.778, 0.0], [-12.511, 6.778, 0.0], [4.325, -2.637, 38.958]], "species": ["Pd", "Pd", "Pd", "Pd", "Pd", "Pd", "Pd", "Pd", "Pd", "Pd", "Pd", "Pd", "V", "V", "V", "V", "Pd", "Pd", "Pd", "Pd", "Pd", "Pd", "Pd", "Pd", "Pd", "Pd", "Pd", "Pd", "S", "Pd", "S", "S", "Cd", "Cd", "S", "Cd", "Cd", "Cd", "Cd", "S", "S", "Cd", "Cd", "S", "S", "S", "S", "S", "Cd", "Cd", "Cd", "Cd", "S", "Cd", "Cd", "Cd", "S", "S", "S", "S", "Cd", "Cd", "S", "Cd", "S", "Cd", "S", "Cd", "S", "Cd", "S", "Cd", "S", "Cd", "S", "Cd", "S", "Cd", "S", "Cd", "S", "Cd", "S", "Cd", "S", "Cd", "S", "Cd", "S", "Cd", "S", "Cd", "S", "Cd", "S", "Cd", "S", "Cd", "S", "Cd", "S", "Cd", "S", "Cd", "S", "Cd", "S", "Cd", "S", "Cd", "S", "Cd", "S", "Cd", "S", "Cd", "S", "Cd", "S", "Cd", "S", "Cd", "S", "Cd", "S", "S", "Cd", "S", "S", "Cd", "Cd", "Cd", "S", "Cd", "Cd", "S", "S", "Cd", "S", "S", "Cd", "S", "S", "Cd", "S", "Cd", "V", "S", "Cd", "Pd", "Cd", "Pd", "Pd", "Pd", "Pd", "Pd", "Pd", "Pd", "Pd", "Pd", "Pd", "Pd", "Pd", "V", "V", "V", "V", "Pd", "Pd", "Pd", "Pd", "Pd", "Pd", "Pd", "Pd", "Pd", "Pd", "Pd", "Pd", "V", "V", "V", "V", "Pd", "Pd", "Pd", "Pd", "Pd", "Pd", "Pd", "Pd", "Pd", "Pd", "Pd", "Pd", "V", "V", "V", "V", "Pd", "Pd", "Pd", "Pd", "Pd", "Pd", "Pd", "Pd", "Pd", "Pd", "Pd", "Pd", "V", "V", "V", "V"], "cartesian_positions_angstrom": [[-8.672, 4.882, -17.765], [-6.616, 8.277, -17.834], [-1.402, 3.22, -17.805], [0.762, 6.566, -17.58], [-9.324, 12.043, -17.322], [-6.21, 3.536, -17.263], [0.927, 1.836, -17.269], [-4.188, 7.134, -17.138], [-7.096, 10.682, -16.778], [-9.166, 7.392, -16.814], [-1.76, 5.777, -16.639], [-3.841, 2.278, -16.62], [-4.401, 9.554, -16.297], [0.626, 4.289, -16.303], [-6.876, 6.23, -16.25], [-1.444, 1.089, -16.293], [-4.313, 4.841, -15.838], [-9.677, 9.836, -15.758], [-11.67, 6.382, -15.691], [-2.227, 8.314, -15.54], [-5.164, 11.646, -15.087], [-6.376, 8.646, -15.108], [-1.781, 3.503, -15.078], [2.447, 5.612, -14.788], [-6.738, 4.117, -14.708], [0.481, 2.059, -14.643], [0.108, 7.033, -14.441], [-4.286, 7.075, -14.296], [-2.088, 6.148, -14.314], [-8.676, 7.398, -14.101], [-1.899, 1.22, -14.074], [-6.538, 6.419, -14.001], [-7.78, 10.78, -14.008], [-4.418, 2.929, -13.835], [-10.876, 7.109, -13.545], [0.426, 4.403, -13.425], [-4.522, 9.625, -13.282], [-4.179, 6.687, -11.598], [0.001, 6.945, -11.634], [-4.198, 4.077, -11.53], [-8.29, 10.989, -11.476], [-8.404, 6.754, -11.47], [-12.354, 6.766, -11.348], [-4.213, 10.976, -11.186], [0.02, 4.399, -10.995], [-2.114, 7.57, -10.329], [2.144, 7.592, -10.332], [-6.25, 7.543, -10.293], [-2.138, 3.348, -10.227], [-2.062, 10.118, -10.173], [-10.326, 10.175, -10.17], [-6.328, 10.093, -10.109], [-10.346, 7.648, -10.065], [-2.074, 6.744, -7.901], [2.093, 6.795, -7.89], [-6.228, 6.749, -7.868], [-6.235, 4.197, -7.789], [-2.114, 4.194, -7.813], [-6.27, 10.976, -7.739], [2.127, 4.248, -7.766], [-10.424, 6.745, -7.709], [-4.164, 3.346, -6.594], [-0.003, 7.575, -6.654], [0.007, 3.412, -6.639], [-0.023, 0.855, -6.612], [-4.154, 10.13, -6.61], [-4.146, 7.581, -6.646], [-8.35, 10.12, -6.58], [-8.293, 7.581, -6.611], [0.0, 6.781, -4.214], [0.0, 4.226, -4.214], [0.0, 0.003, -4.214], [-8.341, 11.004, -4.214], [-4.17, 6.781, -4.214], [-4.17, 4.226, -4.214], [-8.341, 6.781, -4.214], [-4.17, 11.004, -4.214], [-2.085, 3.392, -3.01], [2.085, 7.615, -3.01], [2.085, 3.392, -3.01], [-10.426, 7.615, -3.01], [-6.256, 3.392, -3.01], [-2.085, 7.615, -3.01], [-6.256, 10.169, -3.01], [-6.256, 7.615, -3.01], [2.085, 6.781, -0.602], [2.085, 4.226, -0.602], [-10.426, 6.781, -0.602], [-6.256, 11.004, -0.602], [-2.085, 6.781, -0.602], [-2.085, 4.226, -0.602], [-6.256, 6.781, -0.602], [-6.256, 4.226, -0.602], [0.0, 3.392, 0.602], [0.0, 0.837, 0.602], [-8.341, 10.169, 0.602], [-8.341, 7.615, 0.602], [-4.17, 3.392, 0.602], [0.0, 7.615, 0.602], [-4.17, 10.169, 0.602], [-4.17, 7.615, 0.602], [0.0, 0.003, 3.01], [-8.341, 11.004, 3.01], [-8.341, 6.781, 3.01], [-4.17, 11.004, 3.01], [0.0, 6.781, 3.01], [0.0, 4.226, 3.01], [-4.17, 6.781, 3.01], [-4.17, 4.226, 3.01], [2.085, 3.392, 4.214], [-10.426, 7.615, 4.214], [-6.256, 10.169, 4.214], [-6.256, 7.615, 4.214], [-2.085, 3.392, 4.214], [2.085, 7.615, 4.214], [-6.256, 3.392, 4.214], [-2.085, 7.615, 4.214], [-10.4, 6.788, 6.61], [-6.254, 11.019, 6.616], [-6.139, 6.716, 6.571], [-6.292, 4.185, 6.612], [2.082, 6.747, 6.604], [2.02, 4.199, 6.65], [-2.202, 6.668, 6.572], [-2.14, 4.13, 6.672], [-8.238, 7.804, 7.476], [-4.208, 10.035, 7.75], [-0.098, 7.579, 7.649], [0.008, 0.704, 7.844], [-0.022, 3.253, 7.874], [-8.364, 10.337, 7.881], [-4.24, 3.343, 7.893], [-4.172, 7.496, 8.037], [-8.022, 6.881, 9.748], [-0.157, 6.6, 9.91], [-4.24, 11.225, 9.995], [-0.161, 4.1, 10.261], [0.076, 0.169, 10.402], [-4.754, 3.98, 10.291], [-8.283, 11.014, 10.392], [-4.381, 6.508, 10.438], [-10.119, 8.237, 10.638], [1.916, 7.714, 10.983], [-2.51, 3.745, 11.468], [-6.442, 7.878, 11.618], [-5.933, 12.016, 11.721], [-8.35, 9.037, 11.82], [-1.418, 7.228, 12.131], [1.732, 5.447, 12.248], [-0.071, 2.487, 12.197], [-3.244, 10.711, 12.258], [-5.041, 2.791, 12.717], [-10.405, 7.685, 12.949], [-3.252, 6.078, 12.858], [-8.266, 11.318, 12.907], [-7.858, 6.676, 13.189], [-6.025, 9.797, 13.316], [-2.691, 1.593, 13.332], [-0.806, 4.946, 13.352], [1.822, 3.438, 14.016], [3.798, 6.993, 13.932], [-3.452, 8.556, 13.972], [-5.54, 5.234, 13.906], [-0.914, 7.365, 14.406], [-8.389, 9.031, 14.29], [-3.19, 3.925, 14.496], [-6.338, 12.361, 14.587], [-3.98, 11.122, 14.856], [1.296, 5.994, 14.95], [-5.947, 7.683, 14.998], [-0.722, 2.697, 14.973], [-1.502, 9.814, 15.365], [-10.982, 8.047, 15.514], [-8.81, 11.564, 15.482], [-3.66, 6.374, 15.477], [-8.528, 6.836, 15.881], [0.923, 8.504, 15.96], [-6.417, 10.188, 16.03], [-1.233, 5.154, 15.991], [-6.132, 5.49, 16.437], [1.146, 3.824, 16.541], [-4.018, 8.895, 16.43], [3.317, 7.217, 16.476], [-3.714, 4.164, 16.993], [-8.986, 9.294, 17.03], [-1.635, 7.612, 16.963], [-6.834, 12.644, 17.107], [-1.294, 2.948, 17.567], [-6.642, 7.962, 17.546], [0.737, 6.28, 17.536], [-4.382, 11.421, 17.466], [-2.037, 10.079, 18.029], [-11.397, 8.381, 18.154], [-4.149, 6.677, 18.088], [-9.378, 11.782, 18.103], [-8.976, 7.085, 18.539], [-1.721, 5.38, 18.552], [-7.027, 10.427, 18.612], [0.346, 8.776, 18.575], [-6.606, 5.741, 19.088], [0.682, 4.077, 19.164], [-4.579, 9.173, 18.994], [2.735, 7.482, 19.058], [-4.197, 4.414, 19.593], [-9.409, 9.626, 19.711], [-2.164, 7.881, 19.6], [-7.461, 12.903, 19.72], [-5.022, 11.652, 20.061], [-1.77, 3.164, 20.224], [-7.038, 8.246, 20.178], [0.234, 6.596, 20.136], [0.559, 1.829, 20.668], [-4.61, 6.987, 20.636], [2.671, 5.29, 20.714], [-2.597, 10.298, 20.618]]}}], "notes_on_the_results": {"notes": ["at electron barriers under 0.18 eV the Fermi level is inside r²SCAN's own conduction band, whose electrons may hold the barrier up", "the search could add or remove atoms at the chemical potentials given, as if from a reservoir, and the interface energy includes what that gained; had the two crystals been their only source, with pure elements left over, the same cells would give 0.91 J/m², or less if those elements reacted in turn", "the calculated gap is 0.2 to 0.4 eV narrower than the measured one"]}, "run_times": ["structure search with the learned potential PET-MAD, 3 runs (215 to 245 atoms): 942 to 2,121 s each on 16 vCPUs (AMD EPYC, Intel Xeon).", "r²SCAN relaxation in our DFT code, 2 runs (215 to 245 atoms): 287 to 704 s each on 60 vCPUs (Intel Xeon).", "r²SCAN single point in our DFT code (245 atoms): 969 s on 60 vCPUs (AMD EPYC).", "r²SCAN single point in our DFT code (215 atoms): 344 s on 60 vCPUs (Intel Xeon)."]}